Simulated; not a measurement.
{"formula": "OsTe2", "space_group": "Pa-3", "property": "relaxed structure and ground state", "method": {"name": "optB88-vdW", "program": "VASP 6.6.1", "in_general": "The crystal is relaxed with density functional theory in VASP, a plane-wave PAW code, using optB88-vdW, a nonlocal van der Waals functional, with spin. DFT starts from a learned potential's guess (PET-MAD or PET-OMat) where that lies near the starting structure, and from the starting structure too where the guess goes far. A few collinear magnetic orders are tried wherever a moment survives, and the relaxation keeps the starting symmetry unless such an order lowers it. All this is at 0 K, for perfectly ordered crystals, without zero-point energy, spin–orbit coupling or a Hubbard U. VASP gives the energies, forces and stresses, and our own optimiser moves the atoms and the cell, with the stress corrected for the finite cutoff."}, "values": {"volume_Å3_per_atom": 22.85, "density_g_per_cm3": 10.79, "formation_energy_eV_per_atom": -0.038, "band_gap_eV": 0.0, "magnetic_order": "none"}, "structure": {"cell": {"a": 6.496}, "sites": [["Os", "4a", 0, 0, 0], ["Te", "8c", 0.3718, 0.3718, 0.3718]], "relaxed_in": "optB88-vdW", "starting_structure": "a measured one from the Crystallography Open Database", "before_relaxation": {"space_group": "Pa-3", "cell": {"a": 6.397}, "sites": [["Os", "4a", 0, 0, 0], ["Te", "8c", 0.3729, 0.3729, 0.3729]]}}, "measured": ["Measured at an unlisted temperature: a = 6.397 Å (Stingl et al., Zeitschrift für Kristallographie 202, 163, 1992; COD 8104490). The relaxed volume is 4.7% larger. In the measured cell, the relaxed fractional coordinates put every atom within 0.02 Å of its measured place."], "notes_on_the_results": {"notes": ["Relaxed OsTe₂: space group Pa-3, 12 atoms in the primitive cell, 22.85 Å³ per atom, 10.79 g/cm³", "Neighbours: Os has 6 Te at 2.69 Å [OsTe₆ octahedron, angles 84 to 96°]. Te has 3 Os at 2.69 Å and 1 Te at 2.88 Å.", "Formation energy: −0.038 eV per atom, from hcp Os (space group P6_3/mmc) and trigonal Te (space group P3_121).", "Magnetism: no moments. No lower state came from starting with parallel spins.", "Band gap (optB88-vdW): none, as the valence and conduction bands overlap, by at least 0.16 eV. The density of states at the Fermi level, averaged over about 0.1 eV, is 0.05 per eV per atom."]}, "run_times": {"this_calculation": ["VASP, optB88-vdW single point, 4 runs (12 atoms): from 32 s (3×3×3 k-mesh, spin-polarised, light settings) to 65 s (250 k-points) on 16 vCPUs, summing to 3.3 min.", "The learned potential PET-OMat, finite-difference Hessian to precondition DFT's relaxation (12 atoms): 8 s on 4 vCPUs (AMD EPYC).", "VASP, optB88-vdW relaxation (12 atoms, 5×5×5 k-mesh, 3 steps): 2.5 min on 16 vCPUs (AMD EPYC).", "VASP, optB88-vdW single point with band energies (12 atoms, 250 k-points, bands at 135 k-points): 6.8 min on 16 vCPUs (AMD EPYC).", "Together these used 3.3 vCPU-hours."]}}